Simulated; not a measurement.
{"series": "Scattering at the faces of RuAl (CsCl type), with a thin quenched layer of Al2O3", "what_changes": "the face", "about": "These values are gathered from the members' own records, and the series may have further members that aren't given here. A pair of members is compared in the methods that have both. The methods disagree on it if two put it in opposite orders, each by more than any stated margin, and it's otherwise too close to tell if one is within that margin. Signs are counted likewise. A percentage is null where the mean size is within the margin. Agreement between methods doesn't show that they're right.", "quantities": [{"quantity": "drift_lost", "methods_and_checks": ["Plane-wave PAW DFT in the DFT code gave the probabilities with which the face reflects each Bloch state at the Fermi level of a half-infinite crystal into each other one. Boltzmann's equation then gave what that costs a current along the face, with the crystal's own band velocities and one mean free path for all states. Nothing is fitted. Structures were relaxed in r²SCAN (with rVV10 under a sheet), in cells about 1 nm wide, but for steps and ordered layers. A learned potential first relaxed any defects and roughness, and annealed or melted any cover that was laid at random, which may have ordered. All methods share those structures. Faces and their endings were chosen by their geometry, and not by their energies. drift_lost is 0 for a face that keeps every electron's velocity along it, and 1 for a diffuse one, and it passes 1 where electrons are turned back. One minus it is the specularity that gives a thick film the same resistivity under Fuchs' boundary condition on this crystal's own Fermi surface. That isn't the one that the free-electron formula would fit, nor the share that keeps its wavevector. The added resistivity times the thickness is for one such face on a film that is much thicker than the mean free path, and doesn't depend on that path. Both are means over the current's directions in the face, unless one is named. A point defect's cross-section is the rise in drift_lost over the flat bare face's, times the area for each defect. The atoms are frozen. Left out are roughness on scales beyond the cell, any conduction by surface states or by a covering layer itself, collisions while an electron lingers at the face, and a thin film's own quantised bands. This method missed its lab check. The main method differed from 14 measured rises in resistivity of thin single-crystal films, of 6 elemental metals, by a factor of 1.8 on average (all too low), with a guessed roughness or cover and the other face diffuse. In the one magnet it was over fourfold too low. It differed from 12 measured effects of covering or roughening a face by a factor of 2.0 on average, and on differences between one metal's covers did hardly better than predicting none. Nearly all of those measurements are from one laboratory. No compound has a firm check. Earlier calculations of scattering at faces missed too. For adsorbates in eight small cells, a cutoff of 570 eV, a thicker slab and a denser self-consistent mesh each moved drift_lost by at most 1.5%, four times the summed k-points by at most 3% (but one bare face's by 7%), and a deeper and finer relaxation by at most 6%. Cells 1.5 times as wide moved it by at most 3% for four rough faces and by +13% for an oxidised one, and raised four lone adsorbates' cross-sections by 0 to 23%. A smearing of 0.2 eV can itself change a face's reflections. Quantum wave packets, in tight-binding models fitted to DFT, were run on wide unrelaxed films 4 to 10 nm thick, with a lifetime of 15 fs. Their rise over the bulk's resistivity was the following multiple of this model's for the same finite film: 1.07 to 1.4 for rough Cu(111) and Cu(100), 1.4 to 1.6 for rough Rh(111), 1.6 to 2.4 for rough Mo(100), 0.8 to 0.9 for flat Cu(111), 1.2 to 1.3 for flat Rh(111), and 1.6 to 1.9 for flat Mo(100). On flat Cu(100) they gave a rise of 2 to 4%, where this model gives under 0.5%."], "members": [{"member": "RuAl(100), ending in Al"}, {"member": "RuAl(110)", "r²SCAN": 0.657, "PBEsol": 0.665, "LAK": 0.664}]}, {"quantity": "one face's added resistivity times the film's thickness, in µΩ cm nm", "methods_and_checks": ["Plane-wave PAW DFT in the DFT code gave the probabilities with which the face reflects each Bloch state at the Fermi level of a half-infinite crystal into each other one. Boltzmann's equation then gave what that costs a current along the face, with the crystal's own band velocities and one mean free path for all states. Nothing is fitted. Structures were relaxed in r²SCAN (with rVV10 under a sheet), in cells about 1 nm wide, but for steps and ordered layers. A learned potential first relaxed any defects and roughness, and annealed or melted any cover that was laid at random, which may have ordered. All methods share those structures. Faces and their endings were chosen by their geometry, and not by their energies. drift_lost is 0 for a face that keeps every electron's velocity along it, and 1 for a diffuse one, and it passes 1 where electrons are turned back. One minus it is the specularity that gives a thick film the same resistivity under Fuchs' boundary condition on this crystal's own Fermi surface. That isn't the one that the free-electron formula would fit, nor the share that keeps its wavevector. The added resistivity times the thickness is for one such face on a film that is much thicker than the mean free path, and doesn't depend on that path. Both are means over the current's directions in the face, unless one is named. A point defect's cross-section is the rise in drift_lost over the flat bare face's, times the area for each defect. The atoms are frozen. Left out are roughness on scales beyond the cell, any conduction by surface states or by a covering layer itself, collisions while an electron lingers at the face, and a thin film's own quantised bands. This method missed its lab check. The main method differed from 14 measured rises in resistivity of thin single-crystal films, of 6 elemental metals, by a factor of 1.8 on average (all too low), with a guessed roughness or cover and the other face diffuse. In the one magnet it was over fourfold too low. It differed from 12 measured effects of covering or roughening a face by a factor of 2.0 on average, and on differences between one metal's covers did hardly better than predicting none. Nearly all of those measurements are from one laboratory. No compound has a firm check. Earlier calculations of scattering at faces missed too. For adsorbates in eight small cells, a cutoff of 570 eV, a thicker slab and a denser self-consistent mesh each moved drift_lost by at most 1.5%, four times the summed k-points by at most 3% (but one bare face's by 7%), and a deeper and finer relaxation by at most 6%. Cells 1.5 times as wide moved it by at most 3% for four rough faces and by +13% for an oxidised one, and raised four lone adsorbates' cross-sections by 0 to 23%. A smearing of 0.2 eV can itself change a face's reflections. Quantum wave packets, in tight-binding models fitted to DFT, were run on wide unrelaxed films 4 to 10 nm thick, with a lifetime of 15 fs. Their rise over the bulk's resistivity was the following multiple of this model's for the same finite film: 1.07 to 1.4 for rough Cu(111) and Cu(100), 1.4 to 1.6 for rough Rh(111), 1.6 to 2.4 for rough Mo(100), 0.8 to 0.9 for flat Cu(111), 1.2 to 1.3 for flat Rh(111), and 1.6 to 1.9 for flat Mo(100). On flat Cu(100) they gave a rise of 2 to 4%, where this model gives under 0.5%."], "members": [{"member": "RuAl(100), ending in Al"}, {"member": "RuAl(110)", "r²SCAN": 7.16, "PBEsol": 7.22, "LAK": 7.27}]}]}